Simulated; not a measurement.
{"formula": "Sr4Au2In5", "space_group": "P2/m", "property": "optical response and colour of a metal", "method": {"name": "r²SCAN", "program": "dft", "known_error": "In our tests on 21 metals, its reflectance near 633 nm missed the measured one by 4 percentage points in the median, but by 19 to 28 in copper, TiN and AuAl₂, and in an earlier test by 38 in VN."}, "notes": ["The spectrum is that of independent particles, without local fields or spin–orbit coupling. The free electrons' damping isn't calculated, but taken as 0.1 eV. The transitions between bands are smeared by 0.1 eV, and their lifetimes, which would smooth peaks and dips, are left out.", "A reflectance is a flat surface's at normal incidence, and the colour is that of its mirror reflection in daylight. They and ε are means over polarisations. The film is free-standing and has that mean ε, and the sunlight is AM1.5G. The sphere is far smaller than the wavelength, and a value for a range is a mean over photon energy.", "The lowest plasmon is taken as the first energy at which ε₁ rises through zero with an ε₂ under 2, or under 5 if that zero is sharp. The strongest peak of energy loss can lie far higher. Over 8 eV ε₁ often grazes zero, so the plasmon can be many eV wide, and another zero could have counted. Its energy hasn't been tested against measurement."], "structure": {"cell": {"a": 8, "b": 3.963, "c": 10.308, "beta": 94.13}, "sites": [["Sr", "2m", 0.2495, 0, 0.552], ["Sr", "2m", 0.3336, 0, 0.1294], ["Au", "2n", 0.438, 0.5, 0.3634], ["In", "1b", 0, 0.5, 0], ["In", "2n", 0.0557, 0.5, 0.2941], ["In", "2n", 0.3013, 0.5, 0.8361]], "relaxed_in": "r²SCAN", "starting_structure": "a calculated one from the Alexandria database"}, "values": {"unscreened_plasma_energy_of_free_electrons_eV": 4.0, "least_unscreened_plasma_energy_over_polarisations_eV": 3.17, "polarisation_of_plasmon_and_onset": "in the direction in which the crystal conducts best", "lowest_plasmon_eV": 10.66, "interband_onset_eV": null, "reflectance_percent": {"450 nm": 47, "550 nm": 61, "633 nm": 67, "650 nm": 68}, "permittivity_at_633_nm": {"ε1": -8.8, "ε2": 11}, "interband_ε2": {"0.5 eV": 82, "0.75 eV": 52, "1 eV": 33, "1.25 eV": 24, "1.5 eV": 17, "2 eV": 10, "3 eV": 6.8, "5 eV": 4.1}, "plasmonic_quality_−ε1/ε2_at_633_nm": 0.81, "colour_CIELAB": {"L*": 82, "a*": 1, "b*": 12, "C*": 12}, "sunlight_absorbed_by_an_opaque_piece_percent": 32, "daylight_through_a_10_nm_film_percent": 39, "width_of_hyperbolic_range_eV": 0.0, "absorption_of_a_small_sphere_in_water_um2_per_um3": {"400 to 700 nm": 30, "700 to 1350 nm": 4.5}, "mean_interband_ε2_from_800_to_2500_nm": 38}, "ground_state": {"method": "r²SCAN", "program": "dft", "energy_above_hull_meV_per_atom": 115, "magnetic_order": "none"}, "notes_on_the_results": {"notes": ["The free electrons' plasma energy is 4.00 eV (5.2 along b, 3.4 at 4° from a and 3.2 nearly perpendicular to the ab plane). The plasmon is given for light polarised in the direction in which the crystal conducts best. That polarisation's ε₁ first rises through zero at 2.64 eV, but with an ε₂ of 3.5 that is too damped to count as a plasmon. With such a loss a zero counts only if its width is under a fifth of its energy, and this one's width is 0.98 eV. The lowest zero that is sharp, or has little loss, is the plasmon at 10.66 eV.", "For light polarised in the direction in which the crystal conducts best, the ε₂ of the transitions between bands is already over 1 at 0.3 eV, the lowest energy that is looked at, so no onset is given. A clear window, in which it stays under 1 just above the plasmon, is looked for only where the plasmon lies under 5 eV.", "At 633 nm, depending on the polarisation, the reflectance runs from 62 to 70%, a contrast of 7 points by the unrounded values.", "Between 0.5 and 5 eV, a small sphere of it in water absorbs with its most prominent peak at 2.38 eV, where its cross-section for each volume is 37 μm² per μm³ and ε is −2.4 + 3.3i for the polarisation that absorbs most. By 5 eV that cross-section has risen further, to 124. The sphere's plasmon needs ε₁ near −3.5 and a small ε₂.", "From 2.64 eV to 4.31 eV, ε₁ is negative for one polarisation and positive for another. But to count as hyperbolic it has to be larger in size than ε₂ in both, and no such range is 0.05 eV wide. Within that stretch it comes nearest at 3.16 eV, where ε is −6.2 + 6.3i at 11° from a and 1.2 + 5.3i along b."]}, "run_times": {"this_property": ["r²SCAN single point with independent-particle optics (11 atoms, 192 k-points, 96-point k-mesh for the optics, 183 bands, k·p interpolation between the k-points): 70 s on 16 vCPUs (Intel Xeon)."]}}